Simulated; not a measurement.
{"formula": "C28H32MnN10O8", "space_group": "P-1", "property": "effective masses", "method": {"name": "r²SCAN+rVV10 without spin–orbit coupling or phonons, as the bare bands' conductivity masses, averaged over each edge's carriers at 300 K", "program": "The DFT code and BoltzTraP2 26.3.1", "known_error": "We have no test on magnets or on bands as narrow as its electrons' and holes', whose masses depend strongly on the functional, and whose real carriers often hop as small polarons."}, "notes": ["A carrier's mass is the harmonic mean over directions.", "The distance to the next band is the least at one k-point, among the states within 0.1 eV of the edge.", "A density-of-states mass is that of one band with both spins which would hold as many carriers.", "The moments are held in their order, which a real crystal may have lost at 300 K. Another order, even of nearly the same energy, can halve or double a heavy mass.", "Values are capped at 50 mₑ. A heavier mass is only rough, and the interpolation's noise can make it far too light.", "Coordinates of k are in the reciprocal axes of the conventional cell.", "The remaining notes are on the crystal's structure and ground state.", "Without a U, the gap in r²SCAN+rVV10 of a compound with moments on an open d shell can be several times too narrow.", "r²SCAN+rVV10 can choose the wrong magnetic order, or give one to a crystal that really has none."], "caution": "Some of these results are doubtful; see the notes after them.", "structure": {"cell": {"a": 7.998, "b": 9.942, "c": 10.625, "alpha": 100.52, "beta": 106.92, "gamma": 106.99}, "sites": [["Mn", "1a", 0, 0, 0], ["C", "2i", 0.0421, 0.9098, 0.273], ["C", "2i", 0.0904, 0.8543, 0.498], ["C", "2i", 0.2075, 0.3463, 0.0457], ["C", "2i", 0.1664, 0.733, 0.5094], ["C", "2i", 0.2127, 0.6625, 0.4062], ["C", "2i", 0.1851, 0.6881, 0.6279], ["C", "2i", 0.2744, 0.5469, 0.4216], ["C", "2i", 0.3003, 0.0908, 0.3217], ["C", "2i", 0.3105, 1.0506, 0.4391], ["C", "2i", 0.3806, 0.4561, 0.1091], ["C", "2i", 0.2516, 0.5758, 0.6454], ["C", "2i", 0.2948, 0.5039, 0.5406], ["C", "2i", 0.4092, 0.2406, 0.089], ["C", "2i", 0.2913, 0.5418, 0.7812], ["O", "2i", 0.1646, 0.8812, 0.9306], ["O", "2i", 0.3786, 0.1938, 0.7481], ["O", "2i", 0.3404, 0.7725, 0.1188], ["O", "2i", 0.4306, 0.0207, 0.8337], ["N", "2i", 0.1318, 1.0018, 0.218], ["N", "2i", 0.1445, 0.9356, 0.4066], ["N", "2i", 0.2266, 0.2119, 0.0339], ["N", "2i", 0.5071, 0.387, 0.1357], ["N", "2i", 0.4883, 0.1473, 0.8205], ["H", "2i", 0.0712, 0.3548, 0.0089], ["H", "2i", 0.0635, 0.1908, 0.5402], ["H", "2i", 0.0977, 0.1721, 0.7779], ["H", "2i", 0.1395, 0.9324, 0.5997], ["H", "2i", 0.2016, 0.6968, 0.3136], ["H", "2i", 0.24, 0.8514, 1.0041], ["H", "2i", 0.1485, 0.7424, 0.7085], ["H", "2i", 0.3059, 0.4901, 0.3395], ["H", "2i", 0.252, 0.9392, 0.8957], ["H", "2i", 0.4248, 0.5743, 0.1389], ["H", "2i", 0.4033, 0.1776, 0.3067], ["H", "2i", 0.4161, 0.0938, 0.541], ["H", "2i", 0.2136, 0.5816, 0.8388], ["H", "2i", 0.3454, 0.415, 0.5524], ["H", "2i", 0.2559, 0.4243, 0.7684], ["H", "2i", 0.4732, 0.1594, 0.0995]], "relaxed_in": "r²SCAN+rVV10", "starting_structure": "a measured one from the Crystallography Open Database"}, "values": {"electron_mass_mₑ": 24, "electron_masses_by_direction_mₑ": {"at 7° from b": 13, "at 10° from the normal to the ab plane": 27, "at 14° from the normal to the bc plane": "over 50"}, "electron_density_of_states_mass_mₑ": 10, "effective_density_of_conduction_states_at_300_K_per_cm3": 7.9e+20, "conduction_bottom_at": "Γ", "distance_to_the_next_conduction_band_of_its_spin_eV": 0.01, "distance_to_the_conduction_bottom_of_the_other_spin_eV": 0.01, "hole_mass_mₑ": "over 50", "hole_masses_by_direction_mₑ": {"at 7° from [101]": "over 50", "at 7° from [110]": "over 50", "at 9° from [1−1−1]": "over 50"}, "hole_density_of_states_mass_mₑ": 12, "effective_density_of_valence_states_at_300_K_per_cm3": 1.1e+21, "valence_top_at": "zone-boundary point k = (0.5, 0, −0.5)", "distance_to_the_next_valence_band_of_its_spin_eV": 0.26, "distance_to_the_valence_top_of_the_other_spin_eV": 1.8}, "ground_state": {"method": "r²SCAN+rVV10", "program": "dft", "energy_above_hull_meV_per_atom": 287, "magnetic_order": "ferromagnetic", "kind_of_order_is_decided_in_this_method": false}, "notes_on_the_results": {"notes": ["Electrons, whose edge lies at Γ: 12.9 mₑ at 7° from b, 26.8 at 10° from the normal to the ab plane and 94 at 14° from the normal to the bc plane, with a harmonic mean of 23.9. Their density-of-states mass, that of one band with both spins which would hold as many carriers as all their valleys do, is 10.0 mₑ. At the edge's own wavevector, the next band of its spin lies 0.11 eV higher. Among the states within 0.1 eV of the edge, that vertical distance falls to about 0.01 eV. The other spin's edge lies about 0.01 eV higher.", "Holes, whose edge lies at the zone-boundary point k = (0.5, 0, −0.5): 390 mₑ at 7° from [101], 1600 at 7° from [110] and 7000 at 9° from [1−1−1], with a harmonic mean of 890. Their density-of-states mass, that of one band with both spins which would hold as many carriers as all their valleys do, is 12.3 mₑ. At the edge's own wavevector, the next band of its spin lies 0.29 eV lower. Among the states within 0.1 eV of the edge, that vertical distance falls to about 0.26 eV. The other spin's edge lies about 1.80 eV lower.", "The gap of these bands, 1.95 eV, is well under HSE06's, 3.69, so their edges may be other states than the real ones, or have other shapes.", "The remaining notes are on the crystal's structure and ground state.", "The crystal's relaxation moved far from the starting structure.", "Its volume ends 8% smaller than in the measured structure from which it began. The calculation leaves out thermal and zero-point expansion.", "The magnetic order is undecided, since the lowest states are too close to rank with confidence. The spins lie 8.0 Å or more apart and hardly couple, so they would be paramagnetic at all but the lowest temperatures."]}, "run_times": {"this_property": ["r²SCAN+rVV10 single point with band energies, 4 runs (79 atoms, 72 k-points, spin-polarised): from 95 s (bands at 50 k-points) to 4.0 min (bands at 320 k-points) on 16 vCPUs (AMD EPYC), summing to 11 min.", "BoltzTraP2, band interpolation and Boltzmann transport (79 atoms, 8 bands, 57 irreducible k-points): 4 s on 4 vCPUs (AMD EPYC).", "Together these used 3.0 vCPU-hours."]}}